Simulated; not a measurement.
{"formula": "Ti2CrGe6", "space_group": "C222", "property": "magnetic moments under pressure", "method": {"name": "r²SCAN, from cells of slightly less and more volume with the shape and atoms relaxed, at 0 K", "program": "dft", "known_error": "In our tests of r²SCAN on three strongly magnetic metals, the net moment's fall with pressure was within 12% of the measured one in two of them, but three times too small in YFe₂, and in 29 crystals whose d ln m/d ln V was 1 or more, another meta-GGA found no magnetic order in half, and typically differed by a factor of two in the rest."}, "notes": ["The remaining notes are on the crystal's structure and ground state.", "r²SCAN puts the magnetic metals Cr, Fe and Co too low in energy beside many of their compounds, so one that has been made can seem unstable, most of all where that element is among its competing phases.", "r²SCAN can give a metal moments that are too large, or that the real one lacks, and can choose the wrong order."], "values": {"log_moment_slope_with_log_volume": 1.93, "hydrostatic_bulk_modulus_GPa": 107}, "structure": {"cell": {"a": 4.876, "b": 8.531, "c": 6.717}, "sites": [["Ti", "4k", 0.25, 0.25, 0.6657], ["Cr", "2a", 0, 0, 0], ["Ge", "4g", 0, 0.3293, 0], ["Ge", "8l", 0.2475, 0.418, 0.3307]], "relaxed_in": "r²SCAN", "starting_structure": "a calculated one from the Alexandria database"}, "ground_state": {"method": "r²SCAN", "program": "dft", "energy_above_hull_meV_per_atom": 106, "magnetic_order": "antiferromagnetic"}, "notes_on_the_results": {"notes": ["With 2% less and more volume (steps of 0.02 in ln V), and the shape and atoms relaxed, in the same magnetic order, the pressure changes by +2.23 and −2.04 GPa, which is a bulk modulus of 107 GPa. Each 1% of volume changes a by 0.36%, b by 0.38% and c by 0.26%.", "The integral of the spin density's size, which is 0.42 μB per atom, changes by −4.02% when squeezed and by +3.70% when stretched, so d ln m/d ln V is 1.93."]}, "run_times": {"this_property": ["r²SCAN relaxation in a fixed cell, 6 runs (18 atoms, 320 k-points, spin-polarised): from 46 s (2 steps) to 2.2 min (4 steps) on 16 vCPUs, summing to 8.6 min."]}}